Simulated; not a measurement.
{"material": "amorphous SiO₂/largely crystalline HfO₂ with an oxide layer of Ra, at 3.6×10¹⁴ cations/cm²", "family": "thinner and thicker dipole layers between amorphous silica and largely crystalline hafnia", "design": {"dopant": "Ra", "codopant": null, "share": 50, "cations": 4}, "added_cations_1e14_per_cm2": {"Ra": 3.63}, "method": "Learned potentials made this structure. NEP89 quenched the two films, and PET-MAD relaxed them, and then, with every mass set to 25 u, melted the middle of the stack at 5000 K, held it at 3200 K for 4.5 ps, cooled it to 1400 K in 9 ps and then to 100 K, and relaxed it. r²SCAN at 500 eV (PAW, Γ point, dipole correction) then relaxed it for up to 12 steps, towards 0.12 eV/Å. Atoms tagged 0 stayed where the potentials put them, and those tagged 2 moved as one body. The undoped stacks' and crystalline oxides' values were calculated beforehand in the DFT code, with the same PAW files. A threshold shift is the vacuum step of a blank, which is the same stack with a layer of HfO₂, less this stack's. The blank's layer has as many cations as this one. What HSE06 adds to the blank is taken from a blank with eight. No cell was tested for whether bonds still join the silica to the hafnia.", "check_against_measurements": "At this dose the method failed its check. With La, Al and Y, mean shifts from the blank were 0.165 V off, where predicting no shift gives 0.166, though the three came out in the measured order. From the stack with no layer, which wasn't the check's zero, they were 0.05 V off. The measured values were interpolated or scaled from other doses, and the other elements and quantities are unchecked at this one. No measured shift was compared for Ra.", "limits": "There is no silicon channel, gate metal or fixed charge, and the layer was put at the interface by hand. The potentials have no explicit long-range electrostatics. PET-MAD's energies favour large dipoles more than r²SCAN's do, so it probably exaggerates differences between layers. The slab's free faces can set its gap. The melt's height is fixed by an assumed volume for each oxide, which the added thickness mostly repeats.", "note": "This is one small glass. Its step scatters from glass to glass by 0.6 to 1.2 V, depending on the layer, so only the mean of many is a prediction. A state's shares are as the DFT code divides it among the atoms, and another division would give other shares.", "zero_of_the_shifts": "The blank only adds HfO₂ to HfO₂, which should shift nothing, yet its vacuum step lies 0.21 ± 0.05 V from that of the stack with no layer, for an unknown cause. So the zero of these shifts is unsure by about that much, and those from the blank were mostly more negative than the measured ones.", "threshold_shift_of_all_cells_V": {"mean": -0.875, "standard_error": 0.082, "cells": 128, "mean_from_the_stack_with_no_layer": -0.662}, "r2SCAN": {"vacuum_step_hafnia_less_silica_eV": -0.726, "slab_gap_eV": 3.419, "highest_filled_state_shares": {"O": 0.96, "Si": 0.0, "Hf": 0.03, "Ra": 0.01}, "lowest_empty_state_shares": {"O": 0.46, "Si": 0.0, "Hf": 0.53, "Ra": 0.01}, "threshold_shift_V": -0.98, "largest_force_left_eV_per_angstrom": 0.108, "dopants": {"Ra": {"effective_coordination_number": 5.08, "oxygen_bond_angstrom": 2.775, "share_of_its_oxygens_on_Si": 0.3, "share_of_its_oxygens_on_Hf": 0.7}}, "Si_O_Si_bridges": 46, "oxygens_on_one_Si": 4, "O_O_bonds": 0}, "structure_from_the_learned_potentials": {"cell_angstrom": [10.5, 10.5, 29.0], "elements": "O O O O O Si Si O Si Si Si Si O O O O O O Si O O O Si O Si Si O Si Si O O O O O O Si O O O O Si O O O O Si Si Si O O O Si Si Si O O O O O O O Si O O O Si O O Si Si O O Hf Hf O Hf Hf O Hf O O O O O Hf O O O O Hf O O Hf Hf Hf Hf Hf O Hf O O Hf Hf O O O O O O O O Hf O O Hf O Hf O O O O O Hf O O Hf O O O O O Hf O O O O Hf O Hf O O O Hf O Ra O Ra O Ra O Ra O", "tags": "11100010101011010011110001001100010111001110101101010011110111000111000021212112221112111112212111112221211122222222222121111112212221112112122211111111", "positions_angstrom": [[6.638, 9.549, 11.825], [10.356, 8.328, 8.845], [9.412, 8.12, 13.408], [3.056, 2.138, 5.597], [9.836, 2.84, 7.89], [6.588, 8.017, 8.846], [9.457, 6.841, 12.506], [6.633, 6.939, 7.642], [3.005, 8.236, 9.691], [5.746, 5.693, 7.154], [7.036, 2.95, 11.707], [9.728, 3.36, 6.335], [9.084, 9.892, 10.745], [5.571, 2.641, 12.474], [7.892, 8.933, 8.692], [4.482, 0.354, 11.716], [4.562, 0.267, 6.764], [6.863, 2.815, 7.83], [6.721, 5.952, 11.388], [2.907, 2.288, 11.49], [8.299, 3.109, 12.736], [6.647, 7.097, 10.216], [1.737, 2.535, 6.431], [1.404, 1.349, 7.507], [3.181, 6.99, 7.01], [0.355, 7.026, 9.718], [0.522, 5.616, 8.839], [4.098, 9.515, 7.631], [7.903, 0.089, 11.593], [4.505, 6.262, 14.746], [2.936, 9.624, 8.782], [5.341, 8.984, 8.52], [10.031, 4.957, 6.46], [4.652, 8.379, 13.177], [1.696, 6.51, 6.609], [4.478, 1.946, 11.408], [4.185, 8.44, 10.777], [1.744, 4.118, 14.165], [3.284, 7.019, 8.644], [5.412, 4.876, 8.516], [4.986, 9.322, 11.863], [0.697, 1.951, 9.935], [6.957, 4.377, 10.914], [1.871, 3.975, 7.199], [0.344, 2.011, 12.438], [6.883, 3.196, 6.235], [1.513, 5.102, 12.892], [1.321, 2.628, 11.268], [3.531, 8.483, 6.508], [1.683, 7.68, 10.429], [0.426, 2.668, 5.475], [4.278, 6.695, 13.249], [5.512, 3.273, 8.63], [0.095, 1.511, 8.462], [1.331, 4.245, 11.493], [7.898, 6.246, 12.469], [9.794, 6.808, 10.898], [0.087, 5.828, 13.168], [6.562, 4.777, 6.106], [9.7, 2.204, 14.731], [8.585, 0.556, 13.019], [9.278, 9.485, 9.175], [9.449, 0.382, 8.364], [4.343, 6.039, 6.43], [8.344, 2.953, 5.627], [9.402, 1.98, 13.156], [7.415, 1.521, 10.942], [5.18, 2.569, 10.072], [0.892, 5.282, 7.3], [4.426, 1.811, 6.388], [4.299, 2.592, 7.811], [5.72, 2.302, 5.54], [7.43, 1.853, 23.095], [0.77, 3.36, 18.908], [2.177, 0.709, 23.514], [0.24, 7.065, 19.674], [3.929, 1.86, 23.095], [5.64, 9.664, 19.825], [10.079, 10.076, 17.679], [2.174, 5.963, 23.522], [0.426, 3.113, 21.516], [9.177, 8.403, 23.464], [9.011, 10.145, 19.81], [8.662, 6.989, 19.658], [4.269, 2.828, 19.277], [5.682, 0.709, 23.518], [4.116, 4.29, 17.833], [2.583, 1.78, 15.703], [4.507, 1.72, 17.524], [8.02, 1.49, 19.872], [2.389, 1.983, 19.029], [0.424, 5.638, 21.708], [3.925, 7.113, 23.092], [2.609, 0.739, 17.448], [9.178, 9.77, 21.986], [8.077, 1.523, 16.005], [7.088, 8.142, 19.442], [5.467, 4.418, 19.934], [0.991, 2.853, 15.626], [10.462, 5.221, 19.075], [9.175, 5.961, 23.525], [0.426, 1.856, 23.095], [5.678, 9.774, 21.99], [9.167, 10.171, 15.992], [5.677, 5.965, 23.522], [2.267, 9.795, 19.809], [5.481, 7.017, 19.499], [2.416, 4.326, 19.881], [7.429, 0.388, 21.697], [5.676, 3.151, 23.47], [9.178, 3.148, 23.478], [2.176, 9.777, 21.986], [2.174, 8.404, 23.458], [0.426, 8.364, 21.505], [7.428, 7.11, 23.094], [0.426, 0.391, 21.7], [9.176, 4.52, 22.003], [7.436, 3.111, 21.516], [5.673, 8.405, 23.464], [2.734, 6.22, 12.815], [3.928, 8.365, 21.506], [9.268, 2.933, 19.445], [3.839, 5.729, 19.206], [2.289, 7.011, 19.879], [1.388, 9.802, 16.835], [5.87, 0.218, 17.84], [3.546, 7.138, 17.793], [7.432, 8.36, 21.508], [3.926, 5.637, 21.709], [0.36, 1.646, 17.424], [3.93, 0.391, 21.702], [5.677, 4.525, 22.0], [2.179, 3.15, 23.47], [7.014, 8.909, 17.634], [1.083, 4.149, 17.04], [6.413, 0.52, 15.814], [0.425, 7.112, 23.092], [6.084, 1.726, 19.431], [3.701, 8.595, 19.3], [9.176, 0.704, 23.516], [10.444, 8.105, 18.027], [7.429, 5.637, 21.708], [2.174, 4.524, 21.999], [3.929, 3.113, 21.513], [1.758, 7.242, 16.043], [4.083, 9.761, 17.622], [7.732, 4.841, 18.28], [8.012, 1.019, 17.915], [4.783, 3.621, 15.36], [5.303, 5.982, 12.184], [7.369, 8.501, 14.952], [7.34, 3.322, 16.178]]}, "structure_after_r2SCAN": {"cell_angstrom": [10.5, 10.5, 29.0], "elements": "O O O O O Si Si O Si Si Si Si O O O O O O Si O O O Si O Si Si O Si Si O O O O O O Si O O O O Si O O O O Si Si Si O O O Si Si Si O O O O O O O Si O O O Si O O Si Si O O Hf Hf O Hf Hf O Hf O O O O O Hf O O O O Hf O O Hf Hf Hf Hf Hf O Hf O O Hf Hf O O O O O O O O Hf O O Hf O Hf O O O O O Hf O O Hf O O O O O Hf O O O O Hf O Hf O O O Hf O Ra O Ra O Ra O Ra O", "tags": "11100010101011010011110001001100010111001110101101010011110111000111000021212112221112111112212111112221211122222222222121111112212221112112122211111111", "positions_angstrom": [[6.63, 9.585, 11.845], [10.358, 8.344, 8.863], [9.314, 8.215, 13.284], [3.056, 2.138, 5.597], [9.836, 2.84, 7.89], [6.588, 8.017, 8.846], [9.414, 6.872, 12.491], [6.633, 6.939, 7.642], [3.005, 8.236, 9.699], [5.746, 5.693, 7.154], [7.033, 2.966, 11.721], [9.728, 3.36, 6.335], [9.069, 9.922, 10.75], [5.56, 2.665, 12.473], [7.892, 8.933, 8.692], [4.46, 0.377, 11.731], [4.562, 0.267, 6.764], [6.863, 2.815, 7.83], [6.698, 5.956, 11.388], [2.897, 2.32, 11.477], [8.29, 3.138, 12.751], [6.645, 7.101, 10.207], [1.737, 2.535, 6.431], [1.404, 1.349, 7.507], [3.181, 6.99, 7.01], [0.344, 7.027, 9.728], [0.522, 5.616, 8.839], [4.098, 9.515, 7.631], [7.907, 0.114, 11.631], [4.555, 6.312, 14.746], [2.936, 9.624, 8.782], [5.341, 8.984, 8.52], [10.031, 4.957, 6.46], [4.633, 8.404, 13.167], [1.696, 6.51, 6.609], [4.467, 1.971, 11.413], [4.192, 8.473, 10.76], [1.727, 4.167, 14.18], [3.284, 7.019, 8.644], [5.412, 4.876, 8.516], [4.977, 9.348, 11.872], [0.712, 1.999, 9.909], [6.933, 4.38, 10.9], [1.871, 3.975, 7.199], [0.313, 2.026, 12.385], [6.883, 3.196, 6.235], [1.492, 5.156, 12.927], [1.311, 2.676, 11.267], [3.531, 8.483, 6.508], [1.682, 7.674, 10.428], [0.426, 2.668, 5.475], [4.28, 6.714, 13.252], [5.512, 3.273, 8.63], [0.095, 1.511, 8.462], [1.314, 4.289, 11.517], [7.875, 6.227, 12.462], [9.766, 6.79, 10.877], [0.07, 5.907, 13.172], [6.562, 4.777, 6.106], [9.775, 2.295, 14.726], [8.584, 0.6, 13.047], [9.268, 9.493, 9.194], [9.449, 0.382, 8.364], [4.343, 6.039, 6.43], [8.344, 2.953, 5.627], [9.417, 2.025, 13.18], [7.414, 1.54, 10.957], [5.172, 2.56, 10.059], [0.892, 5.282, 7.3], [4.426, 1.811, 6.388], [4.299, 2.592, 7.811], [5.72, 2.302, 5.54], [7.597, 2.135, 23.126], [0.878, 3.59, 18.98], [2.344, 0.991, 23.546], [0.382, 7.282, 19.705], [4.096, 2.142, 23.126], [5.816, 9.939, 19.863], [10.176, 10.221, 17.667], [2.341, 6.245, 23.554], [0.593, 3.395, 21.547], [9.344, 8.684, 23.495], [9.146, 10.354, 19.842], [8.817, 7.264, 19.714], [4.386, 3.065, 19.331], [5.848, 0.991, 23.549], [4.284, 4.482, 17.883], [2.648, 1.936, 15.824], [4.572, 1.893, 17.624], [8.143, 1.705, 19.881], [2.478, 2.233, 19.109], [0.591, 5.92, 21.739], [4.092, 7.395, 23.123], [2.706, 0.892, 17.593], [9.344, 10.052, 22.017], [8.177, 1.696, 16.052], [7.242, 8.392, 19.478], [5.61, 4.667, 19.979], [1.04, 2.962, 15.732], [10.564, 5.423, 19.203], [9.342, 6.243, 23.556], [0.593, 2.138, 23.126], [5.845, 10.056, 22.021], [9.237, 10.308, 16.003], [5.844, 6.247, 23.553], [2.46, 10.072, 19.81], [5.63, 7.283, 19.589], [2.569, 4.584, 19.916], [7.596, 0.67, 21.728], [5.843, 3.433, 23.501], [9.345, 3.43, 23.509], [2.343, 10.058, 22.017], [2.34, 8.686, 23.489], [0.593, 8.646, 21.536], [7.594, 7.392, 23.126], [0.593, 0.673, 21.731], [9.343, 4.802, 22.034], [7.603, 3.392, 21.547], [5.84, 8.687, 23.495], [2.721, 6.271, 12.839], [4.094, 8.647, 21.537], [9.409, 3.112, 19.486], [4.013, 5.95, 19.224], [2.448, 7.27, 19.895], [1.497, 9.999, 16.858], [5.977, 0.435, 17.874], [3.756, 7.343, 17.823], [7.598, 8.642, 21.539], [4.093, 5.919, 21.74], [0.41, 1.811, 17.478], [4.097, 0.673, 21.733], [5.844, 4.807, 22.031], [2.346, 3.432, 23.501], [7.084, 9.102, 17.646], [1.156, 4.322, 17.087], [6.463, 0.79, 15.837], [0.592, 7.394, 23.123], [6.219, 1.998, 19.456], [3.869, 8.801, 19.335], [9.342, 0.986, 23.547], [10.602, 8.261, 18.026], [7.596, 5.919, 21.74], [2.341, 4.805, 22.03], [4.096, 3.395, 21.544], [1.989, 7.449, 16.042], [4.206, 9.943, 17.655], [7.82, 5.044, 18.379], [8.098, 1.174, 17.949], [4.881, 3.604, 15.452], [5.263, 6.011, 12.14], [7.33, 8.711, 14.953], [7.539, 3.507, 16.25]]}, "run_times": ["melt and quench of 2 cells with the learned potential PET-MAD, 64 runs (152 atoms): 1,861 to 4,522 s each on 4 vCPUs (AMD EPYC, Intel Xeon).", "r²SCAN relaxation, 128 runs (152 atoms): 225 to 1,373 s each on 16 vCPUs (AMD EPYC, Intel Xeon).", "HSE06 single point, 4 runs (152 atoms): 377 to 443 s each on 16 vCPUs (AMD EPYC)."]}